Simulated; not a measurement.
{"subject": "Diffusion of one Ru adatom on two layers of pseudomorphic Ag on Mo(110)", "series": ["Adatoms on two layers of pseudomorphic Ag on Mo(110), in which the adatom changes", "Ru adatoms on Mo(110), with a pseudomorphic cap beneath them, in which the cap changes"], "substrate": "The cell has Ag₃₂Mo₄₈ and one adatom, in 10.89 × 10.89 Å at 109°, and is 24.4 Å high. It was cut from the bcc crystal (a = 3.143 Å in r²SCAN+rVV10), with close-packed rows along x, and its lowest 32 atoms are held. The added element's arrangement is a chosen model, begun on the sites that continue the metal's own stacking, and wasn't compared with others, such as mixed, clustered or misfitted ones. The clean slab was relaxed in each semilocal method, also from one random shake, after which it distorted by up to 0.56 Å in r²SCAN+rVV10 (which lowers the cell by 0.04 eV). Each method keeps its own lowest structure, and the others' began from r²SCAN+rVV10's. No other reconstruction was tried, whatever the real face does.", "method": {"r²SCAN+rVV10": "Plane-wave PAW in the DFT code, with a cutoff of 450 eV (the middle of a smooth one), 3 × 3 k-points centred on Γ, Gaussian smearing of 0.15 eV extrapolated to zero, and a dipole correction. Spin is collinear, with a free moment. Each site and saddle is converged to 0.03 eV/Å on DFT's own forces, and each saddle's DFT curvature along its path is negative or nearly zero, unless a doubt says otherwise. Forces had an SCF tolerance of 1e-6 eV an atom, which is looser than the default. Each energy had the default, and the program's search for lower electronic states.", "PBEsol": "Converged in the same way at its own lattice constant (-0.4%), with a cutoff of 420 eV. Its points began at r²SCAN+rVV10's, and it had no search of its own for other sites or paths.", "RPBE": "Converged in the same way at its own lattice constant (+1.0%), with a cutoff of 420 eV. Its points began at r²SCAN+rVV10's, and it had no search of its own for other sites or paths.", "search": "The learned potential PET-MAD-S v1.6.0 and then PET-OMat-S v1.0.0, corrected to this case's 42 r²SCAN+rVV10 points, proposed the structures. From 9 unlike places it found 1 site and traced 8 paths between sites, and 2 exchanges with one surface atom, of which DFT followed the lowest if it came within about 0.6 eV of the hops. Every energy here is DFT's, but which sites a saddle joins, and the stability of each point in other directions, rest on that corrected potential.", "left_out": "The energies have no zero-point or thermal part, and no spin–orbit coupling. The cell is neutral, and the surface has no defects but those named."}, "known_errors": ["No measurement on a strained, capped, alloyed or partly covered metal was compared. Against 87 measured barriers on flat faces, mostly of metals, r²SCAN+rVV10's median error is 26% (0.08 eV), more often too high than too low, which misses our mark of 20%. Between cases that share an adatom or a substrate and differ by over 0.1 eV, it has the right order in 169 of 186 pairs, with a mean error of 47% of the mean difference. The measurements have errors too, and those of different laboratories sometimes differ severalfold. On the 67 that all three have, the median errors are 25% in r²SCAN+rVV10, 26% in PBEsol and 19% in RPBE.", "Against 26 measured adsorption energies of metal atoms, nearly all on metals, r²SCAN+rVV10's median error is 26% (0.53 eV; always guessing the measured median gives 15%), and it binds too strongly in 21. That misses our mark of 10%.", "A harder search from other starts, begun on another potential, was made for 24 random cases of this sort. It changed none of 31 barriers by over 0.03 eV, and 2 more had a value in only one of the searches. Rearranged structures are only met by chance, and it met one over 0.1 eV below the usual search's lowest in 1 of those cases. In one its lowest site was 1.6 eV (20%) higher.", "In 15 random cases on flat metals, two more layers with a finer k-mesh and more vacuum changed barriers by a mean of 0.01 eV (2% of their mean size) and at most 0.03 eV, and adsorption energies by a mean of 0.04 eV (1% or less of their mean size) and at most 0.14 eV. In 1 case the larger cell gave no barrier. In one more the two cells' lowest sites were unlike structures, 2.8 eV apart.", "In 11 random cases on flat metals, a wider cell changed barriers by a mean of 0.01 eV (3% of their mean size) and at most 0.07 eV, and adsorption energies by a mean of 0.04 eV (1% of their mean size) and at most 0.11 eV. In one more the two cells' lowest sites were unlike structures, 1.1 eV apart."], "meanings": "An adsorption energy is from the clean slab and the free atom, and is negative where the atom binds. A barrier for hopping is the highest saddle on the lowest route that was found from the adatom's lowest site to a copy of it, less that site's energy. A structure counts as rearranged, and not as a site, if an atom of the slab has left its place, or if the adatom lies over 2 Å below where it would touch the slab from above (by covalent radii). In an exchange the adatom takes a surface atom's place, and that atom becomes the adatom. Its barrier also counts from the lowest site.", "energies_eV": {"barrier for hopping, in the easiest direction": {"r²SCAN+rVV10": 0.346, "PBEsol": 0.527}, "barrier for exchange with a surface atom": {"r²SCAN+rVV10": 0.736, "PBEsol": 0.813}, "adsorption energy": {"r²SCAN+rVV10": -2.947, "PBEsol": -3.511}, "energy after an exchange, from the adatom's lowest site": {"r²SCAN+rVV10": -0.943}}, "not_found": ["The barrier for hopping in the easiest direction isn't given in RPBE, as a structure that it uses has a whole endless row of the surface slid along, which only so small a cell allows.", "The barrier for exchange with a surface atom isn't given in RPBE, as a structure that it uses has a whole endless row of the surface slid along, which only so small a cell allows.", "The adsorption energy isn't given in RPBE, as a structure that it uses has a whole endless row of the surface slid along, which only so small a cell allows."], "agreement_between_methods": ["The barrier for hopping spans 0.181 eV among these 2 methods, or 41% of their mean size.", "The adsorption energy spans 0.564 eV among these 2 methods, or 17% of their mean size.", "Of the easiest hop and exchange, the easiest hop is lower in r²SCAN+rVV10 and PBEsol.", "They agree on the sign of each energy that more than one of them gives."], "rates_per_second": {"about": "At 25, 100, 250 and 400 °C, for crossing one copy of that saddle from the site that its barrier counts from, by transition-state theory with no tunnelling or recrossing. Every method takes r²SCAN+rVV10's prefactors, which treat the adatom alone, on a held slab, as a quantum harmonic oscillator. The prefactors haven't been checked against measurements, and an error of 0.1 eV in a barrier changes a rate 49-fold at 25 °C and 5.6-fold at 400 °C.", "hopping, in the easiest direction": {"prefactor": "3.2e12, 3.2e12, 3.2e12, 3.2e12 (from vibrations of 2.9, 3.0 and 4.1 THz at the site, and 2.6 and 4.3 THz across the saddle)", "r²SCAN+rVV10": "4.6e6, 6.8e7, 1.5e9, 8.2e9", "PBEsol": "4.0e3, 2.4e5, 2.7e7, 3.6e8", "fastest_over_slowest": "1.1e3, 2.8e2, 55, 23"}, "exchange with a surface atom": {"prefactor": "3.2e12, 3.2e12, 3.2e12, 3.2e12 (assumed to be that for hopping in the easiest direction, so these rates may be tenfold off or more)", "r²SCAN+rVV10": "1.2e0, 3.7e2, 2.6e5, 9.9e6", "PBEsol": "5.8e-2, 3.4e1, 4.7e4, 2.6e6", "fastest_over_slowest": "20, 11, 5.5, 3.8"}}, "routes_in_r²SCAN+rVV10": {"barrier for hopping, in the easiest direction": "Routes of this height span the whole plane. On the corrected potential one of them has 2 moves, of 2.7 and 0.1 Å, and advances by (-0.9, 2.6) Å. A move of under 0.3 Å is the surface's own rearrangement, such as a dimer's flip.", "barrier for exchange with a surface atom": "On the corrected potential the Ag atom that is pushed out ends 3.0 Å from where the adatom was, along [001]."}, "sites_and_saddles_in_r²SCAN+rVV10": {"lowest site": {"place": "a long bridge (the lattice's own site)", "nearest_neighbours_A": "1 Ag at 2.69, 2 Ag at 2.70, 1 Ag at 2.72", "height_over_the_clean_slab's_outermost_atom_A": 1.89, "most_displaced_atom_of_the_slab": "Ag, by 0.55 Å", "adatom's_Bader_charge_e": 0.11, "adatom's_Hirshfeld_moment_muB": 2.58, "cell's_moment_muB": 2.56, "change_in_the_work_function_eV": -0.21, "atoms_around_the_adatom_A": "Ru 0.00 0.00 0.00; Ag -1.35 -1.26 -1.95; Ag 1.34 1.51 -1.79; Ag 1.42 -1.27 -1.92; Ag -1.42 1.51 -1.76; Ag -0.17 0.35 -4.16; Ag -0.15 -3.76 -1.87"}, "saddle of the hop": {"energy_over_the_lowest_site_eV": 0.346, "place": "a short bridge", "nearest_neighbours_A": "1 Ag at 2.63, 1 Ag at 2.64, 1 Ag at 2.93, 1 Ag at 3.15", "height_over_the_clean_slab's_outermost_atom_A": 2.05, "most_displaced_atom_of_the_slab": "Ag, by 0.30 Å", "adatom's_Bader_charge_e": 0.15, "adatom's_Hirshfeld_moment_muB": 2.85, "cell's_moment_muB": 2.89, "change_in_the_work_function_eV": -0.29, "adatom's_rough_share_of_the_motion_along_the_path": 0.84, "atoms_around_the_adatom_A": "Ru 0.00 0.00 0.00; Ag 0.41 -1.40 -2.19; Ag -0.67 1.27 -2.21; Ag 2.03 1.06 -1.83; Ag -2.27 -1.24 -1.81; Ag 3.14 -1.42 -2.00; Ag -3.40 1.23 -2.03"}, "saddle of the exchange": {"energy_over_the_lowest_site_eV": 0.736, "nearest_neighbours_A": "1 Ag at 2.65, 1 Ag at 2.69, 2 Ag at 2.70", "height_over_the_clean_slab's_outermost_atom_A": 1.74, "most_displaced_atom_of_the_slab": "Ag, by 2.17 Å, with its neighbours 1 Ru at 2.65, 1 Ag at 2.72, 2 Ag at 2.74 Å", "adatom's_Bader_charge_e": 0.17, "adatom's_Hirshfeld_moment_muB": 2.78, "cell's_moment_muB": 2.99, "change_in_the_work_function_eV": -0.16, "adatom's_rough_share_of_the_motion_along_the_path": 0.35, "atoms_around_the_adatom_A": "Ru 0.00 0.00 0.00; Ag -1.54 -2.16 0.00; Ag 1.75 -1.01 -1.78; Ag 1.10 1.69 -1.80; Ag -1.65 1.30 -1.70; Ag -3.40 -1.12 -1.72; Ag -0.01 -3.57 -1.78; Ag -0.16 0.30 -4.01"}, "end of the exchange": {"energy_over_the_lowest_site_eV": -0.943, "nearest_neighbours_A": "3 Ag at 2.70, 2 Ag at 2.73, 1 Ag at 2.74, 1 Ag at 2.81, 1 Ag at 2.84, 1 Ag at 2.86", "height_over_the_clean_slab's_outermost_atom_A": -0.11, "most_displaced_atom_of_the_slab": "Ag, by 2.41 Å, with its neighbours 1 Ru at 2.70, 1 Ag at 2.77, 1 Ag at 2.78, 1 Ag at 2.79 Å", "place": "in the place of the atom that it pushed out", "adatom's_Bader_charge_e": 0.06, "adatom's_Hirshfeld_moment_muB": 1.74, "cell's_moment_muB": 1.89, "change_in_the_work_function_eV": -0.17, "atoms_around_the_adatom_A": "Ru 0.00 0.00 0.00; Ag 0.27 1.36 -2.32; Ag 2.69 -0.08 0.20; Ag -1.10 -1.36 2.06; Ag -1.18 2.45 0.15; Ag -2.72 -0.02 0.23; Ag 0.32 -2.72 0.09; Ag 1.32 -1.18 -2.17; Ag -1.40 -1.16 -2.19; Ag 1.53 2.41 0.11; Ag -2.44 1.37 -2.23; Ag -2.43 -2.75 0.06; Ag 3.00 1.33 -2.24; Ag 3.03 -2.77 0.08"}}, "clean_surface": {"work_function_eV": {"r²SCAN+rVV10": 4.47, "PBEsol": 4.57, "RPBE": 4.27}, "top_layer's_d_band_centre_from_the_Fermi_level_eV": {"r²SCAN+rVV10": {"Ag": -4.47}}}, "free_atom": {"moment_muB": {"r²SCAN+rVV10": 4.0, "PBEsol": 4.0, "RPBE": 4.0}}, "run_times": ["r²SCAN+rVV10 relaxation of a bulk metal in the DFT code (1 atoms): 9 s on 8 vCPUs (AMD EPYC).", "r²SCAN+rVV10 relaxation of a clean slab (80 atoms): 612 s on 16 vCPUs (AMD EPYC).", "search for sites and paths on the learned potential PET-MAD-S v1.6.0 (81 atoms): 1,111 s on 8 vCPUs (Intel Xeon).", "r²SCAN+rVV10 single points that steer the search in the DFT code, 17 runs (81 atoms): 310 to 1,315 s each on 16 vCPUs (AMD EPYC, AMD EPYC 9755, AMD EPYC 9R45, Intel Xeon, Intel Xeon 6975P-C, Intel Xeon Platinum 8488C).", "search for sites and paths on the learned potential PET-OMat-S v1.0.0, corrected to the DFT points so far (81 atoms): 681 s on 16 vCPUs (AMD EPYC).", "search for sites and paths on the learned potential PET-OMat-S v1.0.0, corrected to the DFT points so far, 3 runs (81 atoms): 169 to 408 s each on 8 vCPUs (AMD EPYC, Intel Xeon).", "r²SCAN+rVV10 points that settle a minimum, and its search for lower states, in the DFT code, 2 runs (81 atoms): 1,044 to 1,165 s each on 16 vCPUs (AMD EPYC, Intel Xeon 6975P-C).", "r²SCAN+rVV10 points that settle a saddle, and its search for lower states, in the DFT code, 2 runs (81 atoms): 2,087 to 2,429 s each on 16 vCPUs (AMD EPYC, Intel Xeon).", "r²SCAN+rVV10 single point of a clean slab, with the search for lower states, in the DFT code (80 atoms): 872 s on 16 vCPUs (AMD EPYC).", "r²SCAN+rVV10 states of a free atom in the DFT code (1 atoms): 40 s on 8 vCPUs (AMD EPYC).", "r²SCAN+rVV10 single points for the adatom's vibrations in the DFT code, 2 runs (81 atoms): 2,563 to 3,809 s each on 16 vCPUs (AMD EPYC 9755, Intel Xeon Platinum 8488C).", "PBEsol relaxation of a bulk metal in the DFT code (1 atoms): 7 s on 8 vCPUs (AMD EPYC).", "PBEsol relaxation of a clean slab, 2 runs (80 atoms): 41 to 298 s each on 16 vCPUs (AMD EPYC).", "PBEsol single point of a clean slab, with the search for lower states, in the DFT code (80 atoms): 490 s on 16 vCPUs (AMD EPYC).", "PBEsol states of a free atom in the DFT code (1 atoms): 14 s on 8 vCPUs (AMD EPYC).", "PBEsol points that settle a minimum, and its search for lower states, in the DFT code (81 atoms): 867 s on 16 vCPUs (AMD EPYC 9755).", "PBEsol points that settle a saddle, and its search for lower states, in the DFT code, 2 runs (81 atoms): 592 to 801 s each on 16 vCPUs (Intel Xeon, Intel Xeon 6975P-C).", "RPBE relaxation of a bulk metal in the DFT code (1 atoms): 7 s on 8 vCPUs (AMD EPYC).", "RPBE relaxation of a clean slab, 2 runs (80 atoms): 59 to 320 s each on 16 vCPUs (AMD EPYC).", "RPBE single point of a clean slab, with the search for lower states, in the DFT code (80 atoms): 504 s on 16 vCPUs (AMD EPYC).", "RPBE states of a free atom in the DFT code (1 atoms): 16 s on 8 vCPUs (AMD EPYC).", "RPBE points that settle a minimum, and its search for lower states, in the DFT code (81 atoms): 465 s on 16 vCPUs (AMD EPYC).", "RPBE points that settle a saddle, and its search for lower states, in the DFT code, 2 runs (81 atoms): 1,238 to 1,528 s each on 16 vCPUs (Intel Xeon)."]}